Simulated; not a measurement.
{"formula": "Cs2P2Se6", "space_group": "Immm", "property": "relaxed structure and formation energy", "method": {"name": "r²SCAN+rVV10", "program": "dft"}, "notes": ["A learned potential took the relaxation's first steps, and DFT finished it. No distortion of lower symmetry was looked for, except any that an order of spins or orbitals brings, so the crystal may be unstable against one.", "The hull is built from a list of measured and predicted phases of these elements, in the same method. Most of those were relaxed by a learned potential and then loosely by DFT, which in a few left the potential's cell as it was.", "A label such as Se1 counts that element's sites, in the structure's order.", "The formation energy is relative to bcc Cs, black P (measured enthalpies usually start from red P or else from white P, which lies higher) and trigonal Se.", "The gap in r²SCAN+rVV10 is typically 20 to 30% too narrow, by our tests."], "values": {"formation_energy_eV_per_atom": -0.671, "energy_above_hull_meV_per_atom": 0, "cohesive_energy_eV_per_atom": 3.16, "band_gap_eV": 1.18, "gap_is_direct": false, "least_direct_gap_eV": 1.19, "density_g_per_cm3": 4.13, "volume_Å3_per_atom": 32.21, "magnetic_order": "none", "dimensions_of_bonding": 3, "is_polar": false, "nearest_neighbours_Å": {"P–Se": 2.14, "Cs–Se": 3.73}, "neighbours": {"Cs": "10 Se (2 at 3.73, 4 at 3.74 and 4 at 3.86 Å)", "P": "4 Se (2 at 2.14 and 2 at 2.31 Å)", "Se1": "2 P at 2.31 Å (87° apart) and 2 Cs at 3.73 Å", "Se2": "1 P at 2.14 Å and 4 Cs (2 at 3.74 and 2 at 3.86 Å)"}, "shortest_distances_of_other_pairs_Å": {"Cs–P": 4.09}, "lowest_mixture_of_other_formulas": [{"formula": "Cs3P4Se9", "space_group": "P2_1/c", "share_of_atoms": 0.582, "formation_energy_eV_per_atom": -0.643, "structure_is_by_analogy": true}, {"formula": "Cs4P2Se9", "space_group": "C2/c", "share_of_atoms": 0.273, "formation_energy_eV_per_atom": -0.837, "structure_is_from": "the Materials Project"}, {"formula": "CsPSe6", "space_group": "P2/c", "share_of_atoms": 0.145, "formation_energy_eV_per_atom": -0.436, "structure_is_from": "the Materials Project"}], "energy_above_that_mixture_meV_per_atom": -5}, "structure": {"cell": {"a": 7.417, "b": 8.857, "c": 9.808}, "sites": [["Cs", "4g", 0, 0.2692, 0], ["P", "4i", 0, 0, 0.3383], ["Se", "4h", 0, 0.1902, 0.5], ["Se", "8m", 0.2471, 0, 0.2264]], "relaxed_in": "r²SCAN+rVV10", "before_relaxation": {"source": "a calculated one, made by putting other elements into a structure from the Materials Project or the Crystallography Open Database and relaxing it with the learned potential PET-OMat", "space_group": "Immm", "cell": {"a": 7.662, "b": 9.764, "c": 10.004}, "sites": [["Cs", "4g", 0, 0.2611, 0], ["P", "4i", 0, 0, 0.3403], ["Se", "4h", 0, 0.174, 0.5], ["Se", "8m", 0.241, 0, 0.2296]]}}, "notes_on_the_results": {"notes": ["Through its 4 Se, P shares an edge with 1 P. That count leaves out Cs.", "Another structure of this formula, one built by analogy with a form of KPSe₃, in space group P3_121, lies 4 meV per atom below the crystal, which counts as a tie, and its volume is about 2% smaller.", "The relaxed crystal is itself among the listed phases, one built by analogy with a form of CsPS₃.", "No moments survive from a start with parallel spins.", "The band gap is indirect, from a point near k = (0, 0, 0.3) to the zone-boundary point k = (0, 0.5, 0.5). The least direct gap lies at a point near k = (0, 0, 0.25). Here k is in the reciprocal axes of the conventional cell."], "on_the_method": {"known_error": "On compounds with a large volume per atom in our tests, it missed measured formation enthalpies by 0.06 eV per atom and volumes by 1.7% on average. Its competing phases and elements may have used any of our builds. Put on one zero, their energies agreed within 0.13 meV per atom in nine of ten, but about one magnetic run in fifty ended in another state."}}, "run_times": {"relaxation_and_ground_state": ["r²SCAN+rVV10 single point, 2 runs (10 atoms): 10 s (3×3×3 k-mesh, spin-polarised) and 27 s (5×5×5 k-mesh) on 4 vCPUs.", "r²SCAN+rVV10 relaxation (10 atoms, 3×3×3 k-mesh, 8 steps): 16 s on 4 vCPUs (AMD EPYC).", "r²SCAN+rVV10 single point with band energies (10 atoms, 3×3×3 k-mesh, bands at 53 k-points): 4 s on 16 vCPUs (AMD EPYC).", "r²SCAN+rVV10 single point with band energies (10 atoms, 3×3×3 k-mesh, bands at 18 k-points): 7 s on 4 vCPUs (Intel Xeon).", "Together these used 5.1 vCPU-minutes."]}}